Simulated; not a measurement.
{"formula": "V2O3(SeO3)2", "space_group": "P2_1/c", "property": "point defect", "of": {"defect": "C on O's site", "site": ["O", "4e", 0.0643, 0.537, 0.8412]}, "method": {"name": "HSE06 supercell at one k-point, with the atoms held where r²SCAN+rVV10 left them after a search in PBEsol, and corrected for its size", "program": "VASP 6.6.1, with our DFT code for the band gap and the permittivities, and pydefect 0.10.1 for the correction"}, "notes": ["In such a compound of V, HSE06's gap may be too wide as well as too narrow, and the levels' depths err with it.", "The remaining notes are on the crystal's structure and ground state.", "In our tests on thirteen oxides of pentavalent V, the gap in r²SCAN was from 13% narrower than the measured one to 30% wider, and more often wider."], "caution": "Some of these results are doubtful; see the notes after them.", "structure": {"cell": {"a": 7.046, "b": 7.008, "c": 13.91, "beta": 101.2}, "sites": [["V", "4e", 0.0385, 0.1688, 0.4253], ["V", "4e", 0.388, 0.1286, 0.6313], ["Se", "4e", 0.0435, 0.72, 0.3581], ["Se", "4e", 0.4016, 0.6787, 0.6266], ["O", "4e", 0.0643, 0.537, 0.8412], ["O", "4e", 0.0918, 0.6967, 0.4829], ["O", "4e", 0.1708, 0.1707, 0.8932], ["O", "4e", 0.1864, 0.0618, 0.5305], ["O", "4e", 0.2023, 0.7355, 0.1656], ["O", "4e", 0.2025, 0.1924, 0.1654], ["O", "4e", 0.4672, 0.0974, 0.766], ["O", "4e", 0.4717, 0.7281, 0.4073], ["O", "4e", 0.4924, 0.1029, 0.3867]], "relaxed_in": "r²SCAN+rVV10", "starting_structure": "a calculated one from the Materials Project"}, "values": {"host_band_gap_eV": 3.3, "stable_charges": [4, 1, 0], "further_charges_may_be_stable": true, "transition_levels": [{"charges": "+4/+1", "above_valence_band_eV": 1.87, "below_conduction_band_eV": 1.44}, {"charges": "+1/0", "above_valence_band_eV": null, "below_conduction_band_eV": null}]}, "ground_state": {"method": "r²SCAN+rVV10", "program": "our DFT code", "energy_above_hull_meV_per_atom": 0, "magnetic_order": "none"}, "notes_on_the_results": {"notes": ["Charges from +4 to −2 were calculated, in a supercell of 104 atoms whose images lie 9.9 Å apart. There, at one mean-value k-point, away from Γ, VASP relaxed 23 defect structures with PBEsol, and then, with r²SCAN+rVV10, the best at each charge that the defect held. A relaxation stops, often at its first step in the second functional, once it is predicted to gain under 4 meV more in the first or 8 meV in the second, and that gain is counted. One that runs out of steps may have up to 50 meV left. The size correction (after Kumagai and Oba) uses a static permittivity of 5 to 26 by axis. Of three sites it is on the one that is lowest at a charge of −2, by 0.11 and 1.19 eV in PBEsol. Its other charges were started only there, and on another site its levels may differ. Of the nine sites that O has, only three were calculated.", "VASP then ran HSE06 on seven of the defect's structures and on the perfect cell, with the atoms held. Those are the states that were stable in r²SCAN or might become so, and the hybrid hasn't tested any other charge. The valence-band top is the perfect cell's highest level, moved by r²SCAN's step from its k-point to the true top, and the gap of 3.3 eV is HSE06's by our DFT code.", "The study in r²SCAN has these doubts. At a charge of −2, but for the move of the conduction-band bottom to HSE06's, electrons are bound hardly more deeply than in the perfect crystal, if at all, and may lie on the host. So that charge isn't counted. By this method an electron also traps itself in the perfect crystal, by 0.43 eV, so no more than the rest of its depth binds it to the defect. Whether a charge more negative than 0 is stable isn't known, since that turns on an energy that this method can't give. The hybrid ran only on its structures, so a level beside a charge of −2 isn't settled here either.", "As the Fermi level rises through the gap, the defect's charge goes from +4 to +1, then 0. (+4/+1) lies 1.87 eV above the valence-band top and 1.44 eV below the conduction-band bottom. It takes more than one electron at once (negative U), and there the charge +3 lies 1.01 eV higher and +2 lies 0.26 eV higher. (+1/0) isn't settled: at a charge of 0, a further electron may well be held like the one before it, but this method can't show by how much. It isn't known whether the defect can turn negative.", "Counting from the valence-band top, the study from r²SCAN+rVV10's energies, in the same gap, has (+4/+2) at 1.95 eV; (+2/+1) at 2.20 eV; (+1/0) unsettled at 2.90 eV; (0/−2) at 3.13 eV. That study's energy at a charge of +1 isn't plain r²SCAN's, whose self-interaction tends to spread a carrier. The trapped electron's energy is taken from its orbital, as calculated in the same structure without that carrier. Not all of that study's levels are settled.", "At a charge of +1, with one unpaired electron and 87% of the atoms' spin on one V, it has 1 O at 1.19 Å and 1 V at 2.02 Å, where O had 1 Se at 1.73 Å and 1 V at 1.89 Å (of which 1 Se is now 2.15 Å away), and lies 0.7 Å off the site, and one O atom has moved 1.8 Å off its site. At a charge of +4, it has 1 O at 1.14 Å, where O had 1 Se at 1.73 Å and 1 V at 1.89 Å (of which 1 V is now 2.26 Å away and 1 Se is now 3.43 Å away), and lies 1.2 Å off the site, and 2 O atoms have moved 0.8 to 1.0 Å off their sites.", "At a charge of +1, HSE06 leaves a force of 2.0 eV/Å, net of any in the perfect cell, on an atom, so that state might gain up to some tenths of an eV by relaxing. With self-interaction taken out, the study in r²SCAN traps an electron 1.10 eV from the conduction-band bottom, at a charge of +1. Methods can differ by half an eV or more on such a carrier, even on one structure.", "These further numbers aren't settled. By HSE06's own states, at +4, +3, +2, +1, 0, −1 and −2, (+1/0) lies 0.40 eV inside the conduction band.", "No charge more positive than +4 was calculated, though it may reach one, so a level may be missing. Only the nearest neighbours are listed, so longer bonds may be left out.", "The remaining notes are on the crystal's structure and ground state.", "Learned potentials relaxed some other structures of this formula and put them higher, and DFT didn't calculate them, so one may still be lower."], "on_the_method": {"known_error": "Only two deep acceptors' levels were checked, which were 0.06 and 0.13 eV deeper than measured."}}, "run_times": {"this_property": ["Our DFT code, r²SCAN single point, 2 runs (52 atoms): 10 s (18 k-points) and 24 s (72 k-points) on 16 vCPUs (AMD EPYC).", "Our DFT code, r²SCAN single point with band energies, 3 runs (52 atoms): from 13 s (18 k-points, bands at 5 k-points) to 37 s (18 k-points, bands at 66 k-points) on 16 vCPUs (AMD EPYC), summing to 64 s.", "Our DFT code, HSE06 single point (52 atoms, 18 k-points): 4.8 min on 32 vCPUs (AMD EPYC).", "Our DFT code, r²SCAN DFPT Γ-point phonons, permittivity and Born charges with their ground state (52 atoms, 24 k-points, further k-points of its own for the field's response): 5.8 min on 16 vCPUs (AMD EPYC).", "pydefect, finite-size charge corrections, 36 runs: 2 to 10 s each on 4 vCPUs (AMD EPYC), summing to 2.0 min.", "Its runs, timed or not, include those on the perfect crystal, and the semilocal search for the defect's structures."]}}